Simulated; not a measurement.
{"formula": "AgPdS4", "space_group": "P2/c", "property": "plasma frequency and Fermi velocity", "method": {"name": "r²SCAN", "program": "The DFT code and BoltzTraP2 26.3.1", "known_error": "In our tests on 28 metals, its plasma frequencies missed the measured ones by 13% in the median and were mostly too high, most of all in the magnets Fe and FeSn, at 1.7 and 2.6 times the measured."}, "notes": ["BoltzTraP2 interpolated the bands from 650 irreducible k-points. The sums over the Fermi surface are at 300 K, without spin–orbit coupling. The plasma frequency is Drude's, unscreened. All electrons are taken to have one mean free path λ, which isn't calculated. Correlations that make electrons heavier are left out."], "values": {"plasma_frequency_eV": 2.37, "rms_fermi_velocity_1e5_m_per_s": 2.56, "resistivity_times_mean_free_path_1e-16_ohm_m2": 24.9, "lowest_plasma_frequency_eV": 1.7, "highest_plasma_frequency_eV": 2.9, "resistivity_times_mean_free_path_along_best_axis_1e-16_ohm_m2": 18.6, "resistivity_times_mean_free_path_along_worst_axis_1e-16_ohm_m2": 39.0}, "structure": {"cell": {"a": 7.89, "b": 4.051, "c": 8.618, "beta": 119.47}, "sites": [["Ag", "2e", 0, 0.0692, 0.25], ["Pd", "2b", 0.5, 0.5, 0], ["S", "4g", 0.2255, 0.3962, 0.7228], ["S", "4g", 0.2961, 0.1564, 0.5523]], "relaxed_in": "r²SCAN", "starting_structure": "a calculated one from the Alexandria database"}, "ground_state": {"method": "r²SCAN", "program": "dft", "energy_above_hull_meV_per_atom": 82, "magnetic_order": "none"}, "notes_on_the_results": {"notes": ["The plasma frequency is 2.90 eV at 9° from a, 2.37 at 9° from the normal to the ab plane and 1.70 along b, with a root mean square of 2.37. On their own k-mesh, these sums have 0.66 states per eV and atom at the Fermi level.", "The resistivity times λ is 18.6 × 10⁻¹⁶ Ω m² at 11° from [10−1], 24.4 at 5° from [101] and 39.0 along b, with a harmonic mean of 24.9."]}, "run_times": {"this_property": ["r²SCAN single point with band energies, 5 runs (12 atoms, 200 k-points): from 16 s (bands at 98 k-points) to 23 s (bands at 650 k-points) on 16 vCPUs (Intel Xeon), summing to 95 s.", "BoltzTraP2, band interpolation and Boltzmann transport, 3 runs (12 atoms, 4 bands): from 2 s (98 irreducible k-points) to 3 s (650 irreducible k-points) on 4 vCPUs (AMD EPYC), summing to 7 s.", "Together these used 26 vCPU-minutes."]}}